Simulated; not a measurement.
{"material": "amorphous Fe₇₃B₁₅Ta₁₂", "nominal_atomic_percent": {"B": 15.0, "Fe": 73.0, "Ta": 12.0}, "how_its_cells_were_made": "The learned potential PET-OMat-S 1.0 cooled 4 melts of about 100 atoms (starting temperature 3700 to 4100 K) at 100 to 110 K/ps, with its pressure corrected to DFT's, to 45% of their starting temperature, and then to 300 K in a few ps. VASP, in r²SCAN at one k-point, with collinear spin from a ferromagnetic start, then relaxed each glass's atoms and volume at 0 K. So fast a quench leaves more disorder than a real glass has, and the composition may really crystallise or unmix.", "cell": "Number 3 of 4. One cell's values scatter about the glass's.", "atoms_in_the_cell": {"B": 14, "Fe": 71, "Ta": 12}, "structure": {"method": "A learned potential's quench, relaxed in r²SCAN by VASP.", "cubic_cell_side_angstrom": 10.424, "positions_angstrom": {"B": [[5.84, 0.71, 7.23], [2.97, 3.27, 3.29], [0.13, 6.39, 4.03], [4.6, 3.97, 7.4], [4.1, 2.78, 8.56], [10.06, 6.96, 7.3], [9.3, 0.59, 3.39], [2.47, 5.67, 8.41], [0.25, 1.86, 3.32], [8.67, 1.98, 6.83], [5.35, 3.98, 1.22], [9.86, 2.03, 0.59], [7.87, 3.45, 6.3], [1.13, 9.98, 8.7]], "Fe": [[10.06, 0.34, 9.84], [7.52, 3.62, 4.14], [3.41, 3.88, 5.32], [0.11, 1.14, 7.4], [4.19, 7.23, 8.45], [4.64, 0.76, 8.88], [4.32, 4.85, 9.45], [4.96, 4.12, 3.29], [6.18, 9.7, 5.71], [4.46, 8.69, 0.37], [0.22, 5.07, 8.23], [7.54, 8.85, 9.78], [3.23, 9.69, 4.38], [0.7, 0.11, 4.4], [6.48, 2.2, 2.23], [9.48, 8.6, 0.52], [7.86, 8.14, 7.1], [2.39, 1.2, 8.2], [4.42, 2.11, 6.69], [9.81, 8.91, 8.23], [4.0, 10.23, 6.6], [8.93, 2.45, 2.37], [6.07, 7.04, 9.79], [4.02, 6.17, 4.42], [2.83, 2.8, 10.11], [8.58, 3.7, 8.35], [1.68, 7.76, 4.22], [1.27, 3.05, 4.63], [5.75, 9.08, 8.13], [1.97, 9.24, 2.34], [0.45, 2.74, 9.3], [0.23, 6.8, 10.0], [2.0, 5.18, 3.52], [2.31, 3.64, 7.65], [6.99, 8.48, 1.94], [0.35, 0.52, 1.75], [1.54, 7.53, 8.21], [3.2, 7.28, 2.38], [7.58, 8.09, 4.5], [10.2, 3.52, 6.54], [6.36, 2.81, 7.99], [6.88, 1.65, 5.73], [9.31, 2.16, 4.84], [7.83, 2.44, 0.0], [1.67, 4.83, 10.14], [5.87, 7.08, 6.08], [3.58, 7.93, 6.12], [3.24, 4.7, 1.53], [3.83, 5.67, 6.85], [1.38, 8.82, 0.04], [2.36, 1.22, 3.11], [6.85, 4.66, 10.11], [5.25, 8.21, 3.69], [6.44, 5.99, 3.96], [2.92, 6.86, 0.0], [8.44, 0.3, 1.28], [7.14, 0.11, 3.46], [6.3, 5.39, 7.76], [3.13, 9.28, 8.71], [5.83, 4.25, 5.7], [8.65, 6.26, 3.26], [10.04, 4.35, 3.5], [8.2, 6.63, 0.99], [1.28, 3.01, 1.72], [5.36, 2.58, 10.2], [0.79, 6.41, 1.85], [4.08, 2.3, 1.78], [9.95, 7.9, 5.48], [4.59, 10.22, 2.48], [2.35, 1.39, 5.77], [7.36, 4.44, 1.97]], "Ta": [[9.73, 8.71, 3.02], [9.6, 4.46, 0.54], [7.83, 0.53, 8.38], [5.42, 6.24, 1.62], [4.74, 1.66, 4.28], [8.46, 6.4, 8.88], [1.36, 5.8, 6.01], [8.84, 10.2, 5.67], [6.06, 0.26, 0.49], [8.61, 5.64, 5.89], [1.46, 9.36, 6.47], [2.77, 0.5, 0.49]]}}, "density": {"method": "The volume that VASP's r²SCAN gave after the learned potential's quench.", "known_error": "Against 31 measured amorphous metals it was 3% high on average, and its root-mean-square error in a change was 9%.", "g_per_cm3": 9.22}}